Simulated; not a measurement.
{"formula": "CaZn2(OH)6·2H2O", "space_group": "P2_1/c", "property": "elastic stiffness", "method": {"name": "r²SCAN, from the stresses under strains of about 1% with the atoms relaxed, at 0 K", "program": "dft", "known_error": "In our tests of r²SCAN on semiconductors and insulators without moments, the bulk modulus was typically 6% from the measured one (167 crystals), and the shear modulus 4%, mostly too high (57)."}, "notes": ["The constants are the independent ones, in Voigt's notation, with x along a and y in the plane of a and b.", "The first three moduli are a polycrystal's, as Hill's means of Reuss's and Voigt's bounds, and they give the sound speeds and the Debye temperature. The hydrostatic bulk modulus is a single crystal's, in the limit of zero pressure. The minimum conductivity is Cahill's estimate of what vibrations alone would carry in the same solid fully disordered, at high temperature, and isn't the crystal's.", "An elastically stable crystal can still have unstable vibrations.", "The remaining notes are on the crystal's structure and ground state.", "The gap in r²SCAN is typically 20 to 30% too narrow, by our tests."], "caution": "The crystal's structure or ground state is in some doubt; see the notes after the results.", "values": {"bulk_modulus_GPa": 36.2, "shear_modulus_GPa": 17.0, "young_modulus_GPa": 44.1, "poisson_ratio": 0.3, "elastically_stable": true, "elastic_constants_GPa": {"C11": 83.1, "C12": 37.9, "C13": 21.3, "C22": 65.7, "C23": 15.0, "C33": 50.5, "C44": 15.7, "C55": 10.8, "C66": 22.0, "C15": 5.4, "C25": 1.1, "C35": 4.5, "C46": -3.2}, "density_g_per_cm3": 2.65, "hydrostatic_bulk_modulus_GPa": 33.7, "bulk_modulus_bounds_GPa": [33.7, 38.6], "shear_modulus_bounds_GPa": [15.9, 18.0], "universal_anisotropy_index": 0.81, "bulk_over_shear_modulus": 2.13, "young_moduli_along_x_y_z_GPa": [56.6, 47.5, 43.4], "linear_compressibilities_along_x_y_z_per_TPa": [4.35, 9.2, 16.1], "longitudinal_sound_speed_km_per_s": 4.71, "transverse_sound_speed_km_per_s": 2.53, "mean_sound_speed_km_per_s": 2.82, "debye_temperature_K": 401, "minimum_lattice_thermal_conductivity_W_per_m_K": 1.2}, "structure": {"cell": {"a": 6.357, "b": 10.862, "c": 5.749, "beta": 103.16}, "sites": [["Ca", "2a", 0, 0, 0], ["Zn", "4e", 0.4646, 0.1673, 0.8384], ["O", "4e", 0.0356, 0.6568, 0.2262], ["O", "4e", 0.1589, 0.1288, 0.7637], ["O", "4e", 0.3446, 0.542, 0.7463], ["O", "4e", 0.4649, 0.6786, 0.3066], ["H", "4e", 0.0331, 0.2398, 0.2732], ["H", "4e", 0.101, 0.1218, 0.5921], ["H", "4e", 0.1927, 0.6697, 0.2417], ["H", "4e", 0.3344, 0.5547, 0.9093], ["H", "4e", 0.4646, 0.1034, 0.2353]], "relaxed_in": "r²SCAN", "starting_structure": "a calculated one from the Materials Project"}, "ground_state": {"method": "r²SCAN", "program": "dft", "energy_above_hull_meV_per_atom": 0, "magnetic_order": "none"}, "notes_on_the_results": {"notes": ["The remaining notes are on the crystal's structure and ground state.", "Learned potentials relaxed some other structures of this formula and put them higher, and DFT didn't calculate them, so one may still be lower."]}, "run_times": {"this_property": ["r²SCAN relaxation in a fixed cell for the elastic constants, 9 runs (42 atoms, 48 k-points): from 13 s (2 steps) to 32 s (7 steps) on 16 vCPUs (AMD EPYC), summing to 3.3 min."]}}